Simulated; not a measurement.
{"formula": "AuCrSnSe3", "space_group": "Cmcm", "property": "magnetic moments under pressure", "method": {"name": "r²SCAN, from cells of slightly less and more volume with the shape and atoms relaxed, at 0 K", "program": "dft", "known_error": "In our tests of r²SCAN on three strongly magnetic metals, the net moment's fall with pressure was within 12% of the measured one in two of them, but three times too small in YFe₂, and in 29 crystals whose d ln m/d ln V was 1 or more, another meta-GGA found no magnetic order in half, and typically differed by a factor of two in the rest."}, "notes": ["The values leave out spin–orbit coupling.", "The remaining notes are on the crystal's structure and ground state.", "Without a U, r²SCAN can turn an insulating sulfide or selenide with moments into a metal, as r²SCAN did GaV₄S₈ in our tests, though most such metals had no gap in HSE06 either.", "r²SCAN can give a metal moments that are too large, or that the real one lacks, and can choose the wrong order."], "values": {"log_moment_slope_with_log_volume": 0.23, "hydrostatic_bulk_modulus_GPa": 45.8}, "structure": {"cell": {"a": 3.833, "b": 14.097, "c": 10.311}, "sites": [["Au", "4c", 0, 0.3368, 0.25], ["Cr", "4a", 0, 0, 0], ["Sn", "4c", 0, 0.6854, 0.25], ["Se", "4c", 0, 0.0432, 0.25], ["Se", "8f", 0, 0.3795, 0.0185]], "relaxed_in": "r²SCAN", "starting_structure": "a calculated one from the Open Quantum Materials Database"}, "ground_state": {"method": "r²SCAN", "program": "dft", "energy_above_hull_meV_per_atom": 43, "magnetic_order": "ferromagnetic"}, "notes_on_the_results": {"notes": ["With 2% less and more volume (steps of 0.02 in ln V), and the shape and atoms relaxed, in the same magnetic order, the pressure changes by +0.93 and −0.90 GPa, which is a bulk modulus of 45.8 GPa. Each 1% of volume changes a by 0.27%, b by 0.76% and c by −0.03%.", "The integral of the spin density's size, which is 0.64 μB per atom, changes by −0.42% when squeezed and by +0.50% when stretched, so d ln m/d ln V is 0.23. The net moment changes by +0.037 and −0.017 μB per formula unit."]}, "run_times": {"this_property": ["r²SCAN relaxation in a fixed cell, 8 runs (12 atoms, 432 k-points, spin-polarised): from 50 s (4 steps) to 85 s (5 steps) on 16 vCPUs (AMD EPYC), summing to 8.6 min."]}}